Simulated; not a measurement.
{"material": "Zr₂Ag on AlGaN₂(10-10)", "family": "contacts to nitride semiconductors", "design": {"semiconductor": "AlGaN2", "face": "(10-10)", "contact": "Zr2Ag"}, "name": "Zr₂Ag on AlGaN₂(10-10)", "semiconductor": "AlGaN2", "semiconductor_face": "(10-10)", "contact": "Zr2Ag", "contact_structure": "relaxed from COD 1509570", "contact_space_group": "I4/mmm", "spin": "none, so any magnetic order is left out", "terminating_element": null, "segregated_element": null, "method": "Periodic cells of alternating semiconductor and contact, each with two interfaces and its own orientation of the contact, which takes the strain. The learned potential PET-MAD chose each cell's endings and arrangement. Our DFT code then relaxed all but the semiconductor's middle in r²SCAN (PAW, 480 eV). A barrier joins r²SCAN's Fermi level to the bulk's HSE06 band edges through the electrostatic potential in that middle, with spin–orbit coupling in the valence edge. It is the named face's, and the interface energy is the mean of that face's and the opposite one's. The interface energy is against the bulk semiconductor and the strained contact, whose strain energy is the learned potential's, at the chemical potentials given, which are in the middle of any range that is left free, and against the pure element for any added atoms. That with no reservoir has each cell at the potentials that favour it least, of those that the two crystals allow with the difference between the two mixed elements held as given. A relaxation has settled once its forces are under 0.12 eV/Å and the next step promises under 0.03 eV, or once they are under 0.35 eV/Å and two steps have gained under 0.03 eV.", "check_against_measurements": {"summary": "This method failed its comparison with measurements on such contacts. Against published electron barriers of 13 contacts on GaN and AlN, it was 1.16 eV off (root mean square), though studies of n-type and p-type layers differ by more than that among themselves. Within one study, the difference between two contacts was 1.00 eV off, which is worse than the 0.42 eV of predicting none. AlGaN₂, BN, most compounds and interface energies are unchecked. That comparison came before the search was made to favour stoichiometric faces, and a rerun of most of its cases was still worse than predicting none. The calculated gaps of GaN and AlN are 3.15 and 5.61 eV, against a measured 3.43 (Liu et al., MRS Proceedings) and 6.02 (Physical Review B 82, 075208, 2010). So these values are this method's, and aren't known to be a real contact's.", "properties": {}}, "notes": ["this face is nonpolar, but the ordered crystal's two sides differ, so the barrier is one side's, and is rough, as the potential's slope in the semiconductor's middle is followed in a straight line to the face", "every interface is clean and at 0 K; the search lets the outer 3 to 4 Å of each crystal mix, which for a reactive metal can take up most or all of the contact, as that may be only 11 Å thick", "the search is short and can miss the lowest arrangement, and the barriers have no image lowering or band bending", "the k-mesh is shifted to leave out the zone's centre, so states at a band's very edge aren't sampled; a negative barrier means that the Fermi level lies in the band, and its size is rough", "VASP supplied the band edges' small steps from the k-mesh to the true extrema, and the spin–orbit shift", "the two mixed elements' chemical potentials differ as the energies of formation of AlN and GaN do, or as nearly as the contact allows", "in choosing the cells, any more or less N than a stoichiometric face has was priced at whichever end of the semiconductor's range of chemical potentials favours it least", "AlGaN₂ is an ordered crystal, which stands for the alloy with equal parts"], "caution": "Some of these results are doubtful; see the notes after them.", "electron_barrier_eV": 1.16, "hole_barrier_eV": 3.02, "hse06_band_gap_eV": 4.18, "interface_energy_J_per_m2": -1.34, "interface_energy_with_no_reservoir_J_per_m2": -0.64, "values_are": "means over the cells", "cells_without_a_result": 0, "barrier_standard_error_eV": 0.27, "barrier_standard_error_is": "from the 0.27 eV by which such a contact's cells usually scatter", "chemical_potentials_against_the_elements_eV": {"Al": -2.6, "Ga": -0.65, "N": -0.65, "Zr": -0.08, "Ag": -0.16}, "cells": [{"contact_face": "(001)", "contact_strains_percent": [4.3, -3.5], "area_angstrom2": 64.1, "formula": "Ag12Al31Ga33N72Zr30", "electron_barrier_eV": 1.16, "hole_barrier_eV": 3.02, "interface_energy_J_per_m2": -1.34, "rough_electron_barrier_at_the_opposite_face_eV": 1.41, "k_mesh": [4, 4, 1], "largest_force_eV_per_angstrom": 0.107, "relaxation_settled": true, "thickest_mixed_layer_angstrom": 2.9, "contact_atoms": 42, "contact_atoms_over_3.6_angstrom_from_the_semiconductors": 18, "structure_from_the_learned_potential": {"lattice_angstrom": [[6.291, 0.0, 0.0], [0.0, 10.195, 0.0], [0.262, 0.914, 36.989]], "species": ["Zr", "Zr", "Zr", "Zr", "Zr", "N", "Zr", "N", "N", "Zr", "Zr", "Zr", "N", "Zr", "Zr", "Ga", "Ga", "N", "Ga", "N", "N", "N", "N", "N", "N", "Al", "N", "Al", "Al", "Al", "N", "N", "Ga", "N", "N", "Ga", "Ga", "Ga", "Al", "N", "Al", "N", "Al", "N", "Al", "N", "Ga", "N", "Ga", "N", "Ga", "N", "Ga", "N", "Al", "N", "Al", "N", "Al", "N", "Al", "N", "Ga", "N", "Ga", "N", "Ga", "N", "Ga", "N", "Al", "N", "Al", "N", "Al", "N", "Al", "N", "Ga", "N", "Ga", "N", "Ga", "N", "Ga", "N", "Al", "N", "Al", "N", "Al", "N", "Al", "N", "Ga", "N", "Ga", "N", "Ga", "N", "Ga", "N", "Al", "N", "Al", "N", "Al", "N", "Al", "N", "Ga", "N", "Ga", "N", "Ga", "N", "Ga", "N", "Al", "Al", "Al", "Al", "N", "N", "N", "N", "N", "N", "Ga", "Ga", "Ga", "N", "N", "Ga", "Al", "Al", "Al", "N", "N", "N", "N", "Zr", "N", "N", "N", "N", "Zr", "Ga", "Zr", "Zr", "Zr", "Zr", "Zr", "Ga", "Ag", "Ag", "Ag", "Ag", "Ag", "Ag", "Zr", "Zr", "Zr", "Zr", "Zr", "Zr", "Zr", "Zr", "Zr", "Zr", "Zr", "Zr", "Ag", "Ag", "Ag", "Ag", "Ag", "Ag"], "cartesian_positions_angstrom": [[1.506, 10.16, -14.516], [4.43, 5.757, -14.385], [1.459, 7.089, -13.882], [1.953, 3.228, -13.709], [5.226, 2.702, -13.367], [0.805, 1.439, -13.186], [4.398, 8.232, -13.192], [2.242, 8.987, -12.913], [3.049, 2.91, -11.67], [3.089, 0.663, -11.884], [6.168, 0.044, -11.747], [6.269, 5.609, -11.749], [6.152, 7.933, -11.747], [3.196, 5.121, -11.564], [1.761, 7.97, -10.765], [1.324, 2.613, -10.534], [4.895, 2.606, -10.482], [1.514, 0.478, -10.424], [4.566, 7.636, -10.455], [1.608, 5.826, -10.368], [4.64, 0.629, -10.383], [4.791, 5.642, -10.303], [1.557, 3.221, -8.719], [4.704, 3.2, -8.667], [1.594, 8.334, -8.664], [1.575, 5.135, -8.604], [4.742, 8.31, -8.661], [4.699, 10.212, -8.609], [1.562, 10.22, -8.582], [4.739, 5.085, -8.536], [6.275, 0.59, -7.712], [3.133, 0.587, -7.709], [3.125, 2.54, -7.751], [3.15, 5.676, -7.696], [0.019, 5.679, -7.687], [0.027, 7.638, -7.732], [-0.004, 2.545, -7.716], [3.155, 7.639, -7.712], [3.145, 0.012, -5.884], [3.148, 8.312, -5.918], [3.144, 5.101, -5.878], [3.141, 3.208, -5.939], [-0.002, 0.007, -5.886], [0.0, 8.309, -5.926], [0.006, 5.109, -5.873], [0.0, 3.215, -5.922], [1.573, 7.647, -4.994], [1.573, 5.681, -4.994], [1.573, 2.55, -4.994], [1.573, 0.584, -4.994], [4.718, 7.647, -4.994], [4.718, 5.681, -4.994], [4.718, 2.55, -4.994], [4.718, 0.584, -4.994], [4.718, 0.012, -3.178], [4.718, 8.314, -3.178], [4.718, 5.109, -3.178], [4.718, 3.217, -3.178], [1.573, 0.012, -3.178], [1.573, 8.314, -3.178], [1.573, 5.109, -3.178], [1.573, 3.217, -3.178], [3.145, 7.647, -2.27], [3.145, 5.681, -2.27], [3.145, 2.55, -2.27], [3.145, 0.584, -2.27], [0.0, 7.647, -2.27], [0.0, 5.681, -2.27], [0.0, 2.55, -2.27], [0.0, 0.584, -2.27], [0.0, 0.012, -0.454], [0.0, 8.314, -0.454], [0.0, 5.109, -0.454], [0.0, 3.217, -0.454], [3.145, 0.012, -0.454], [3.145, 8.314, -0.454], [3.145, 5.109, -0.454], [3.145, 3.217, -0.454], [4.718, 7.647, 0.454], [4.718, 5.681, 0.454], [4.718, 2.55, 0.454], [4.718, 0.584, 0.454], [1.573, 7.647, 0.454], [1.573, 5.681, 0.454], [1.573, 2.55, 0.454], [1.573, 0.584, 0.454], [1.573, 0.012, 2.27], [1.573, 8.314, 2.27], [1.573, 5.109, 2.27], [1.573, 3.217, 2.27], [4.718, 0.012, 2.27], [4.718, 8.314, 2.27], [4.718, 5.109, 2.27], [4.718, 3.217, 2.27], [0.0, 7.647, 3.178], [0.0, 5.681, 3.178], [0.0, 2.55, 3.178], [0.0, 0.584, 3.178], [3.145, 7.647, 3.178], [3.145, 5.681, 3.178], [3.145, 2.55, 3.178], [3.145, 0.584, 3.178], [3.145, 0.012, 4.994], [3.145, 8.314, 4.994], [3.145, 5.109, 4.994], [3.145, 3.217, 4.994], [0.0, 0.012, 4.994], [0.0, 8.314, 4.994], [0.0, 5.109, 4.994], [0.0, 3.217, 4.994], [1.574, 7.65, 5.891], [1.574, 5.687, 5.924], [1.573, 2.554, 5.885], [1.57, 0.588, 5.906], [4.717, 7.646, 5.881], [4.719, 5.684, 5.923], [4.719, 2.556, 5.885], [4.717, 0.591, 5.902], [4.715, 10.197, 7.674], [1.561, 10.195, 7.682], [4.724, 5.111, 7.713], [1.582, 5.115, 7.714], [4.721, 8.307, 7.724], [1.572, 3.226, 7.732], [4.721, 3.224, 7.736], [1.573, 8.305, 7.75], [3.138, 0.613, 8.567], [6.279, 0.59, 8.602], [0.003, 2.553, 8.603], [3.145, 2.567, 8.608], [6.28, 7.627, 8.618], [0.007, 5.656, 8.661], [3.155, 5.707, 8.664], [3.165, 7.675, 8.643], [3.098, 0.135, 10.345], [3.168, 5.092, 10.426], [0.021, 5.06, 10.437], [3.134, 3.224, 10.46], [6.232, 8.199, 10.472], [0.017, 3.115, 10.502], [3.218, 8.432, 10.485], [6.197, 0.085, 10.679], [1.593, 5.539, 11.462], [4.754, 5.456, 11.476], [4.438, 0.77, 11.506], [1.718, 0.608, 11.522], [1.626, 7.695, 11.629], [4.745, 7.602, 11.719], [1.619, 2.726, 11.824], [4.705, 2.863, 11.858], [3.432, 9.815, 13.098], [3.261, 5.531, 13.356], [0.093, 5.525, 13.393], [-0.01, 8.971, 13.688], [1.712, 3.447, 14.684], [4.857, 3.478, 14.729], [1.825, 7.579, 14.823], [4.72, 7.42, 15.093], [1.674, 0.605, 15.104], [4.985, 0.667, 15.134], [3.318, 2.23, 16.937], [3.256, 9.084, 17.033], [3.234, 5.587, 16.792], [0.153, 2.298, 17.025], [0.127, 9.081, 17.003], [0.139, 5.606, 16.742], [1.735, 3.937, 18.939], [1.727, 0.585, 19.074], [1.634, 7.261, 19.018], [4.875, 4.059, 18.95], [4.848, 0.63, 19.147], [4.861, 7.251, 18.93], [0.43, 5.4, 21.251], [0.14, 2.516, 20.792], [-0.006, 8.998, 21.02], [3.148, 5.527, 20.762], [3.698, 2.58, 21.341], [3.314, 8.906, 20.836]]}, "structure_relaxed_in_r2scan": {"lattice_angstrom": [[6.291, 0.0, 0.0], [0.0, 10.195, 0.0], [0.619, 0.715, 37.051]], "species": ["Zr", "Zr", "Zr", "Zr", "Zr", "N", "Zr", "N", "N", "Zr", "Zr", "Zr", "N", "Zr", "Zr", "Ga", "Ga", "N", "Ga", "N", "N", "N", "N", "N", "N", "Al", "N", "Al", "Al", "Al", "N", "N", "Ga", "N", "N", "Ga", "Ga", "Ga", "Al", "N", "Al", "N", "Al", "N", "Al", "N", "Ga", "N", "Ga", "N", "Ga", "N", "Ga", "N", "Al", "N", "Al", "N", "Al", "N", "Al", "N", "Ga", "N", "Ga", "N", "Ga", "N", "Ga", "N", "Al", "N", "Al", "N", "Al", "N", "Al", "N", "Ga", "N", "Ga", "N", "Ga", "N", "Ga", "N", "Al", "N", "Al", "N", "Al", "N", "Al", "N", "Ga", "N", "Ga", "N", "Ga", "N", "Ga", "N", "Al", "N", "Al", "N", "Al", "N", "Al", "N", "Ga", "N", "Ga", "N", "Ga", "N", "Ga", "N", "Al", "Al", "Al", "Al", "N", "N", "N", "N", "N", "N", "Ga", "Ga", "Ga", "N", "N", "Ga", "Al", "Al", "Al", "N", "N", "N", "N", "Zr", "N", "N", "N", "N", "Zr", "Ga", "Zr", "Zr", "Zr", "Zr", "Zr", "Ga", "Ag", "Ag", "Ag", "Ag", "Ag", "Ag", "Zr", "Zr", "Zr", "Zr", "Zr", "Zr", "Zr", "Zr", "Zr", "Zr", "Zr", "Zr", "Ag", "Ag", "Ag", "Ag", "Ag", "Ag"], "cartesian_positions_angstrom": [[1.53, 10.161, -14.561], [4.203, 5.674, -14.295], [1.085, 7.293, -13.814], [1.68, 3.185, -13.556], [4.835, 2.626, -13.448], [0.501, 1.432, -13.443], [4.234, 8.145, -13.109], [2.101, 9.037, -12.783], [3.093, 2.738, -11.814], [3.146, 0.528, -11.735], [6.204, 0.003, -11.914], [6.238, 5.361, -11.784], [6.083, 7.858, -11.802], [3.169, 4.966, -11.465], [1.658, 7.888, -10.755], [1.338, 2.643, -10.586], [4.929, 2.588, -10.52], [1.448, 0.583, -10.411], [4.52, 7.581, -10.462], [1.573, 5.848, -10.358], [4.723, 0.622, -10.37], [4.746, 5.632, -10.274], [1.573, 3.236, -8.71], [4.716, 3.197, -8.657], [1.574, 8.35, -8.658], [1.566, 5.146, -8.61], [4.742, 8.301, -8.648], [4.714, 10.202, -8.624], [1.549, 10.243, -8.615], [4.731, 5.083, -8.534], [6.278, 0.593, -7.693], [3.135, 0.591, -7.714], [3.136, 2.54, -7.766], [3.14, 5.692, -7.683], [0.013, 5.685, -7.672], [0.014, 7.643, -7.736], [0.005, 2.544, -7.735], [3.147, 7.655, -7.73], [3.143, 0.015, -5.906], [3.147, 8.313, -5.906], [3.14, 5.104, -5.892], [3.142, 3.206, -5.924], [-0.001, 0.009, -5.896], [0.001, 8.31, -5.906], [0.006, 5.109, -5.883], [0.002, 3.214, -5.914], [1.573, 7.647, -4.994], [1.573, 5.681, -4.994], [1.573, 2.55, -4.994], [1.573, 0.584, -4.994], [4.718, 7.647, -4.994], [4.718, 5.681, -4.994], [4.718, 2.55, -4.994], [4.718, 0.584, -4.994], [4.718, 0.012, -3.178], [4.718, 8.314, -3.178], [4.718, 5.109, -3.178], [4.718, 3.217, -3.178], [1.573, 0.012, -3.178], [1.573, 8.314, -3.178], [1.573, 5.109, -3.178], [1.573, 3.217, -3.178], [3.145, 7.647, -2.27], [3.145, 5.681, -2.27], [3.145, 2.55, -2.27], [3.145, 0.584, -2.27], [0.0, 7.647, -2.27], [0.0, 5.681, -2.27], [0.0, 2.55, -2.27], [0.0, 0.584, -2.27], [0.0, 0.012, -0.454], [0.0, 8.314, -0.454], [0.0, 5.109, -0.454], [0.0, 3.217, -0.454], [3.145, 0.012, -0.454], [3.145, 8.314, -0.454], [3.145, 5.109, -0.454], [3.145, 3.217, -0.454], [4.718, 7.647, 0.454], [4.718, 5.681, 0.454], [4.718, 2.55, 0.454], [4.718, 0.584, 0.454], [1.573, 7.647, 0.454], [1.573, 5.681, 0.454], [1.573, 2.55, 0.454], [1.573, 0.584, 0.454], [1.573, 0.012, 2.27], [1.573, 8.314, 2.27], [1.573, 5.109, 2.27], [1.573, 3.217, 2.27], [4.718, 0.012, 2.27], [4.718, 8.314, 2.27], [4.718, 5.109, 2.27], [4.718, 3.217, 2.27], [0.0, 7.647, 3.178], [0.0, 5.681, 3.178], [0.0, 2.55, 3.178], [0.0, 0.584, 3.178], [3.145, 7.647, 3.178], [3.145, 5.681, 3.178], [3.145, 2.55, 3.178], [3.145, 0.584, 3.178], [3.145, 0.012, 4.994], [3.145, 8.314, 4.994], [3.145, 5.109, 4.994], [3.145, 3.217, 4.994], [0.0, 0.012, 4.994], [0.0, 8.314, 4.994], [0.0, 5.109, 4.994], [0.0, 3.217, 4.994], [1.572, 7.65, 5.915], [1.576, 5.688, 5.912], [1.572, 2.554, 5.9], [1.567, 0.59, 5.889], [4.716, 7.653, 5.909], [4.72, 5.695, 5.904], [4.722, 2.553, 5.892], [4.721, 0.591, 5.885], [4.719, 10.201, 7.69], [1.551, 10.193, 7.696], [4.735, 5.12, 7.719], [1.588, 5.124, 7.736], [4.712, 8.308, 7.735], [1.572, 3.234, 7.708], [4.746, 3.232, 7.696], [1.554, 8.298, 7.739], [3.138, 0.647, 8.512], [6.276, 0.561, 8.619], [0.006, 2.529, 8.616], [3.165, 2.584, 8.57], [6.267, 7.624, 8.668], [0.01, 5.656, 8.658], [3.174, 5.717, 8.668], [3.149, 7.707, 8.702], [3.069, 0.236, 10.31], [3.242, 5.038, 10.429], [0.026, 5.035, 10.457], [3.216, 3.19, 10.374], [6.187, 8.091, 10.538], [0.023, 3.141, 10.424], [2.987, 8.58, 10.416], [6.214, -0.009, 10.766], [1.656, 5.422, 11.46], [4.781, 5.339, 11.539], [4.461, 0.773, 11.505], [1.705, 0.728, 11.504], [1.662, 7.554, 11.567], [4.996, 7.492, 12.118], [1.648, 2.81, 11.702], [4.754, 2.88, 11.924], [3.389, 9.698, 12.955], [3.316, 5.366, 13.379], [0.158, 5.319, 13.441], [0.276, 8.896, 13.685], [1.793, 3.2, 14.726], [4.953, 3.258, 14.855], [1.96, 7.417, 14.966], [4.893, 7.326, 15.122], [1.815, 0.322, 15.206], [5.005, 0.332, 15.14], [3.406, 2.01, 17.013], [3.403, 8.892, 17.151], [3.394, 5.375, 16.776], [0.247, 2.019, 17.076], [0.234, 8.901, 17.113], [0.273, 5.356, 16.746], [1.841, 3.783, 18.982], [1.832, 0.421, 19.218], [1.768, 7.03, 18.996], [5.005, 3.862, 18.973], [4.927, 0.465, 19.306], [4.991, 7.016, 18.969], [0.593, 5.254, 21.35], [0.249, 2.36, 20.938], [0.148, 8.738, 20.985], [3.275, 5.411, 20.827], [3.753, 2.586, 21.252], [3.414, 8.591, 20.889]]}}], "notes_on_the_results": {"notes": ["in cell 1 one or more of the contact's atoms have at least four N neighbours, as in their nitride, which the mixed layer's thickness can miss; the barrier is that of this reacted interface", "in cell 1 the two interfaces together hold much more N than the semiconductor's formula gives, as the search could add and remove atoms; a real contact with less N to draw on could have another barrier", "in its cell the two crystals have mixed, so the interface isn't abrupt: the barrier there is that of the mixed layer found, and not of the contact's own crystal and face, and the interface energy includes the heat of that reaction, as far as this thin cell and short search let it go", "the search could add or remove atoms at the chemical potentials given, as if from a reservoir, and the interface energy includes what that gained; had the two crystals been their only source, with pure elements left over or the alloy's proportions shifted, the same cells would give −0.64 J/m², or less if those elements reacted in turn"]}, "run_times": ["structure search with the learned potential PET-MAD, 2 runs (178 to 183 atoms): 811 to 1,040 s each on 16 vCPUs (AMD EPYC).", "r²SCAN relaxation in our DFT code (178 atoms): 428 s on 16 vCPUs (Intel Xeon).", "r²SCAN single point in our DFT code (178 atoms): 2,393 s on 16 vCPUs (Intel Xeon)."]}